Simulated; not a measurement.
{"formula": "BaLa2Rh", "space_group": "R-3m", "property": "orbital make-up of the electronic states", "method": {"name": "r²SCAN, with Löwdin's projections of the states", "program": "our DFT code", "known_error": "In our tests on 61 crystals, our DFT code and VASP agreed within 0.05 eV on a centre and 1 point on a share nine times in ten, but another choice of orbitals often changes a share by 10 to 60% of itself, and typically moves a centre by 0.1 eV, or by 0.3 for an early metal's d and 0.7 for a metal's p."}, "notes": ["Our DFT code projects the states on free atoms' orbitals, made orthogonal by Löwdin's method, and our own script averages over energy, so counts and shares are approximate."], "caution": "The crystal's structure or ground state is in some doubt; see the notes after the results.", "structure": {"cell": {"a": 4.247, "c": 31.14}, "sites": [["Ba", "3a", 0, 0, 0], ["La", "6c", 0, 0, 0.215], ["Rh", "3b", 0, 0, 0.5]], "relaxed_in": "r²SCAN", "starting_structure": "a calculated one from the Alexandria database"}, "values": {"filled_shells": null, "shares_at_the_fermi_level_percent": null}, "ground_state": {"method": "r²SCAN", "program": "our DFT code", "energy_above_hull_meV_per_atom": 43, "magnetic_order": "antiferromagnetic"}, "notes_on_the_results": {"notes": ["A run for this analysis departs from the ground state's: a moment differs by 0.18 μB. So one of the two isn't converged, or they are in different states. For that reason its figures, which follow, don't count as the crystal's values. Filled states per atom, of the shells that this analysis covers, with their centre, and in brackets their mean energies around the 10% and the 90% mark: Ba 5p, 6.0 electrons at −14.59 eV (−14.83 to −14.42); La 5d, 2.1 electrons at −1.75 eV (−3.30 to −0.25); La 4f, 0.2 electrons at −2.26 eV (−3.14 to −0.27); Rh 4d, 8.3 electrons at −2.82 eV (−3.37 to −2.41). Energies are from the Fermi level, and states are counted down to −12 eV, or −17 for Ba 5p and La 5d. A shell may have gaps between its marks, and a little weight in a distant band can pull either one far out. The d shell of La is wide enough to take in part of its neighbours' states, so its count can be too high. The f shell of La is empty in the free atom, so what is counted in it is mixed in from other states, and depends much on the projection.", "A run for this analysis departs from the ground state's: a moment differs by 0.18 μB. So one of the two isn't converged, or they are in different states. For that reason its figures, which follow, don't count as the crystal's values. States at the Fermi level, per eV and per atom of each element: Ba 5d 1.168, La 5d 0.693, La 4f 0.060 and Rh 4d 0.081. So the states there are 36% Ba 5d, 43% La 5d, 4% La 4f, 3% Rh 4d and 15% in other orbitals. The d shells of Ba and La are wide enough to take in part of their neighbours' states, so their shares can be too high. The f shell of La is empty in the free atom, so its share depends much on the projection. All the states, of both spins, per eV and atom: 0.807 at the Fermi level. Below it they average 0.918 over 0.3 eV and 0.752 over 1.5 eV, and above it 1.008 and 1.801. Within 1.5 eV of the Fermi level, and averaged over about 0.1 eV, that density is highest (2.48) at +0.85 eV. It is lowest (0.51) at −1.00 eV.", "The remaining notes are on the crystal's structure and ground state.", "Another structure of this formula, one from Alexandria in space group R3m, lies 18 meV per atom below the crystal.", "DFT often gives a metal weak moments that the real one lacks, so this one's may not be real."]}, "run_times": {"this_property": ["Our DFT code, r²SCAN single point with density of states, 8 runs (8 atoms, 18×18×18 k-mesh for the density of states, spin-polarised): from 1.7 min (10×10×10 k-mesh) to 10 min (15×15×15 k-mesh) on 16 vCPUs, summing to 40 min.", "Of these, the runs added for the analysis of the shells (methods run: r²SCAN) used 5.9 vCPU-hours.", "Of these, the runs added for the analysis of the Fermi level (methods run: r²SCAN) used 4.6 vCPU-hours.", "A calculation may also rest on runs that weren't added for it."]}}